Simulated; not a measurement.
{"material": "amorphous SiO₂/largely crystalline HfO₂ with an oxide layer of 75% Al and 25% Hg", "family": "dipole layers between amorphous silica and largely crystalline hafnia", "design": {"dopant": "Al", "codopant": "Hg", "share": 25}, "added_cations_1e14_per_cm2": {"Al": 5.44, "Hg": 1.81}, "method": "Learned potentials made this structure. NEP89 quenched the two films, and PET-MAD relaxed them, and then, with every mass set to 25 u, melted the middle of the stack at 5000 K, held it at 3200 K for 4.5 ps, cooled it to 1400 K in 9 ps and then to 100 K, and relaxed it. r²SCAN at 500 eV (PAW, Γ point, dipole correction) then relaxed it for up to 12 steps, towards 0.12 eV/Å. Atoms tagged 0 stayed where the potentials put them, and those tagged 2 moved as one body. The undoped stacks' and crystalline oxides' values were calculated beforehand in the DFT code, with the same PAW files. A threshold shift is the vacuum step of a blank, which is the same stack with a layer of HfO₂, less this stack's.", "check_against_measurements": "This method missed its check: for six elements, differences between mean shifts were 0.32 V off, where 0.25 was allowed and predicting no change gives 0.44. That supports a large change's direction, and not its size. The other quantities are unchecked. Measured with Al alone, in other stacks: +40 mV for each 10¹⁴/cm² (Suarez-Segovia et al., IEEE Electron Device Letters), and +0.12 V for 0.56 nm of its oxide (Zheng et al., IEEE Transactions on Electron Devices, 2022). No measured shift was compared for Hg.", "limits": "There is no silicon channel, gate metal or fixed charge, and the layer was put at the interface by hand. The potentials have no explicit long-range electrostatics. PET-MAD's energies favour large dipoles more than r²SCAN's do, so it probably exaggerates differences between layers. The slab's free faces can set its gap. The melt's height is fixed by an assumed volume for each oxide, which the added thickness mostly repeats.", "note": "This is one small glass. Its step scatters from glass to glass by 0.6 to 1.2 V, depending on the layer, so only the mean of many is a prediction. A state's shares are as the DFT code divides it among the atoms, and another division would give other shares.", "zero_of_the_shifts": "The blank only adds HfO₂ to HfO₂, which should shift nothing, yet its vacuum step lies 0.26 ± 0.05 V from that of the stack with no layer, for an unknown cause. So the zero of these shifts is unsure by about that much, and those from the blank were mostly more negative than the measured ones.", "threshold_shift_of_all_cells_V": {"mean": -0.363, "standard_error": 0.088, "cells": 101, "mean_from_the_stack_with_no_layer": -0.082}, "r2SCAN": {"vacuum_step_hafnia_less_silica_eV": -1.496, "slab_gap_eV": 2.765, "highest_filled_state_shares": {"Si": 0.0, "O": 0.95, "Hf": 0.04, "Al": 0.0, "Hg": 0.0}, "lowest_empty_state_shares": {"Si": 0.04, "O": 0.47, "Hf": 0.01, "Al": 0.01, "Hg": 0.46}, "threshold_shift_V": -0.479, "largest_force_left_eV_per_angstrom": 0.155, "dopants": {"Al": {"effective_coordination_number": 4.49, "oxygen_bond_angstrom": 1.824, "share_of_its_oxygens_on_Si": 0.41, "share_of_its_oxygens_on_Hf": 0.59}, "Hg": {"effective_coordination_number": 3.7, "oxygen_bond_angstrom": 2.226, "share_of_its_oxygens_on_Si": 0.89, "share_of_its_oxygens_on_Hf": 0.11}}, "Si_O_Si_bridges": 40, "oxygens_on_one_Si": 16, "O_O_bonds": 0}, "structure_from_the_learned_potentials": {"cell_angstrom": [10.5, 10.5, 29.0], "elements": "Si Si O O O Si O Si Si O O Si O O Si O O O O O O Si O O Si Si Si Si O O O Si O O O O Si O Si O O O O O Si O O O Si O O Si O Si O O Si O O O Si O Si O O O O O Si O Si O O O O Hf O Hf O Hf O O Hf O Hf Hf O O Hf O O O Hf O Hf O Hf O O O Hf O Hf O Hf Hf O Hf O O O O O O O O O O O O Hf O O O O Hf Hf O O Hf O O O Hf Hf Hf O Hf O O Hf O O O O O Al O O Al Al Hg O O Al O Al O O Hg Al O O", "tags": "0110110001000111101101101011110110011101111111001001001110100000110001002121111122221222211212122111112211122121112121212212121212222122211122111111111111111111111", "positions_angstrom": [[5.265, 9.789, 6.415], [7.533, 5.756, 9.43], [0.351, 6.284, 13.917], [4.364, 3.748, 6.82], [8.576, 5.205, 10.559], [0.964, 6.901, 12.537], [2.082, 4.79, 7.471], [4.171, 7.804, 8.429], [0.012, 1.104, 7.142], [4.953, 0.708, 10.993], [4.382, 6.175, 8.148], [0.307, 8.926, 6.151], [2.952, 1.602, 7.625], [0.824, 0.905, 12.394], [8.271, 9.175, 11.205], [6.401, 1.47, 13.08], [9.655, 2.426, 13.697], [5.263, 8.869, 7.793], [10.224, 3.321, 11.326], [9.229, 10.09, 12.08], [6.665, 4.502, 8.941], [3.69, 7.917, 11.616], [1.798, 2.944, 9.343], [0.81, 10.486, 6.254], [0.072, 9.985, 12.926], [8.231, 9.89, 6.388], [3.406, 7.979, 15.767], [6.815, 4.441, 16.142], [4.128, 3.547, 14.254], [3.563, 1.36, 13.013], [0.596, 0.721, 8.64], [6.418, 1.114, 11.47], [1.554, 3.391, 13.176], [3.448, 6.298, 5.779], [4.139, 8.991, 5.489], [8.137, 4.968, 15.303], [3.51, 0.458, 11.644], [6.784, 2.608, 10.851], [2.056, 1.378, 8.958], [2.581, 6.869, 12.215], [9.074, 8.415, 9.991], [7.226, 10.362, 10.815], [7.638, 8.019, 12.175], [6.708, 5.432, 12.678], [10.125, 4.755, 10.534], [4.576, 4.299, 10.419], [1.498, 8.148, 5.36], [10.365, 4.466, 8.947], [0.377, 2.485, 12.564], [6.758, 9.815, 5.729], [2.825, 8.132, 7.57], [5.808, 3.461, 9.816], [8.307, 6.558, 8.24], [2.994, 7.885, 5.962], [3.872, 7.95, 9.999], [2.6, 0.708, 10.306], [6.539, 6.845, 11.895], [8.932, 0.849, 6.779], [0.653, 8.511, 12.533], [9.318, 9.075, 5.461], [3.603, 5.219, 7.04], [0.397, 2.699, 7.032], [4.455, 2.186, 7.427], [5.073, 0.924, 6.59], [6.554, 6.739, 10.258], [0.418, 5.955, 11.286], [5.297, 2.321, 8.826], [10.45, 8.149, 7.569], [1.056, 3.74, 8.14], [2.371, 8.741, 16.882], [9.045, 8.014, 8.398], [8.076, 9.159, 7.82], [2.086, 5.67, 23.581], [5.543, 10.015, 19.952], [9.082, 5.67, 23.577], [9.835, 5.987, 15.647], [2.179, 9.872, 19.928], [4.024, 5.956, 19.544], [3.537, 7.832, 19.0], [7.493, 0.245, 19.511], [9.075, 2.86, 23.637], [2.08, 0.419, 23.587], [0.333, 1.711, 23.215], [0.336, 0.458, 21.631], [8.938, 2.887, 18.025], [9.088, 9.549, 22.117], [9.086, 0.421, 23.588], [0.332, 3.184, 21.828], [3.834, 6.959, 23.213], [0.344, 9.811, 18.203], [5.896, 6.901, 19.127], [5.583, 8.109, 23.64], [7.268, 5.478, 19.507], [5.579, 0.419, 23.573], [2.474, 3.281, 18.251], [7.341, 0.452, 21.631], [2.084, 4.297, 22.11], [7.005, 1.628, 18.122], [3.629, 5.044, 17.869], [4.53, 1.282, 15.629], [2.885, 0.165, 16.107], [2.197, 1.088, 17.859], [9.079, 4.295, 22.111], [7.32, 5.706, 21.631], [0.13, 5.504, 19.318], [3.75, 0.749, 19.47], [2.964, 6.483, 15.423], [5.576, 4.299, 22.114], [2.086, 2.862, 23.638], [8.835, 6.747, 19.263], [2.084, 8.112, 23.639], [9.017, 9.523, 20.055], [2.31, 2.067, 20.06], [4.469, 10.404, 17.68], [7.338, 8.43, 21.828], [8.996, 4.305, 19.923], [5.579, 5.667, 23.592], [9.135, 1.509, 19.488], [3.822, 0.45, 21.626], [1.569, 1.467, 15.194], [5.584, 9.541, 22.11], [5.576, 2.86, 23.638], [4.9, 7.962, 16.417], [3.835, 8.426, 21.82], [4.385, 2.413, 18.342], [3.828, 1.71, 23.207], [9.37, 8.43, 18.278], [3.831, 3.174, 21.812], [5.523, 4.554, 20.042], [7.333, 6.959, 23.215], [0.336, 8.43, 21.818], [0.338, 5.707, 21.626], [7.326, 3.18, 21.818], [0.635, 0.952, 19.444], [0.336, 6.963, 23.209], [2.085, 9.548, 22.112], [3.838, 5.703, 21.629], [5.408, 8.627, 18.157], [0.736, 7.348, 18.856], [2.078, 4.806, 19.818], [7.329, 1.713, 23.209], [9.089, 8.109, 23.64], [2.52, 3.742, 16.161], [7.429, 4.431, 17.714], [7.392, 9.233, 18.081], [10.265, 10.19, 14.486], [4.981, 1.898, 14.032], [3.29, 9.412, 12.036], [10.287, 5.043, 17.36], [1.9, 8.639, 18.598], [5.56, 1.842, 17.074], [8.024, 3.843, 13.038], [9.405, 1.907, 16.454], [3.309, 9.223, 14.744], [10.243, 1.325, 15.084], [6.421, 2.89, 15.848], [3.788, 5.08, 16.077], [5.071, 7.411, 12.292], [5.515, 5.315, 15.966], [4.184, 4.29, 12.348], [2.438, 2.908, 14.59], [9.359, 7.643, 16.425], [0.454, 2.922, 18.556]]}, "structure_after_r2SCAN": {"cell_angstrom": [10.5, 10.5, 29.0], "elements": "Si Si O O O Si O Si Si O O Si O O Si O O O O O O Si O O Si Si Si Si O O O Si O O O O Si O Si O O O O O Si O O O Si O O Si O Si O O Si O O O Si O Si O O O O O Si O Si O O O O Hf O Hf O Hf O O Hf O Hf Hf O O Hf O O O Hf O Hf O Hf O O O Hf O Hf O Hf Hf O Hf O O O O O O O O O O O O Hf O O O O Hf Hf O O Hf O O O Hf Hf Hf O Hf O O Hf O O O O O Al O O Al Al Hg O O Al O Al O O Hg Al O O", "tags": "0110110001000111101101101011110110011101111111001001001110100000110001002121111122221222211212122111112211122121112121212212121212222122211122111111111111111111111", "positions_angstrom": [[5.265, 9.789, 6.415], [7.556, 5.745, 9.437], [0.517, 6.121, 13.826], [4.364, 3.748, 6.82], [8.601, 5.159, 10.563], [1.072, 6.787, 12.452], [2.082, 4.79, 7.471], [4.171, 7.804, 8.429], [0.012, 1.104, 7.142], [5.004, 0.681, 11.05], [4.382, 6.175, 8.148], [0.307, 8.926, 6.151], [2.952, 1.602, 7.625], [0.966, 0.782, 12.299], [8.321, 9.17, 11.166], [6.611, 1.455, 13.021], [9.834, 2.228, 13.7], [5.263, 8.869, 7.793], [10.231, 3.264, 11.367], [9.33, 10.095, 11.968], [6.665, 4.502, 8.941], [3.741, 7.947, 11.614], [1.787, 2.941, 9.343], [0.81, 10.486, 6.254], [0.18, 9.848, 12.774], [8.231, 9.89, 6.388], [3.682, 7.568, 15.59], [7.046, 4.007, 16.023], [4.354, 3.453, 14.262], [3.698, 1.355, 13.087], [0.596, 0.721, 8.64], [6.492, 1.089, 11.421], [1.712, 3.206, 13.125], [3.448, 6.298, 5.779], [4.139, 8.991, 5.489], [8.353, 4.503, 15.132], [3.539, 0.482, 11.673], [6.817, 2.599, 10.806], [2.056, 1.378, 8.958], [2.688, 6.818, 12.162], [9.112, 8.383, 9.978], [7.286, 10.353, 10.74], [7.699, 8.049, 12.171], [6.746, 5.475, 12.682], [10.148, 4.686, 10.534], [4.587, 4.282, 10.435], [1.498, 8.148, 5.36], [10.365, 4.466, 8.947], [0.478, 2.364, 12.537], [6.758, 9.815, 5.729], [2.825, 8.132, 7.57], [5.813, 3.462, 9.805], [8.307, 6.558, 8.24], [2.994, 7.885, 5.962], [3.909, 7.981, 9.996], [2.683, 0.769, 10.299], [6.586, 6.883, 11.905], [8.932, 0.849, 6.779], [0.679, 8.365, 12.335], [9.318, 9.075, 5.461], [3.603, 5.219, 7.04], [0.397, 2.699, 7.032], [4.455, 2.186, 7.427], [5.073, 0.924, 6.59], [6.597, 6.742, 10.268], [0.516, 5.856, 11.215], [5.297, 2.321, 8.826], [10.45, 8.149, 7.569], [1.056, 3.74, 8.14], [2.678, 8.332, 16.729], [9.045, 8.014, 8.398], [8.076, 9.159, 7.82], [2.36, 5.22, 23.41], [5.809, 9.553, 19.787], [9.356, 5.22, 23.407], [10.055, 5.55, 15.506], [2.456, 9.403, 19.763], [4.3, 5.508, 19.352], [3.834, 7.403, 18.826], [7.751, -0.192, 19.342], [9.349, 2.411, 23.466], [2.355, -0.03, 23.416], [0.607, 1.262, 23.044], [0.611, 0.008, 21.461], [9.201, 2.46, 17.936], [9.363, 9.099, 21.947], [9.361, -0.028, 23.418], [0.606, 2.735, 21.658], [4.108, 6.51, 23.042], [0.615, 9.349, 18.036], [6.183, 6.446, 18.89], [5.858, 7.66, 23.47], [7.539, 5.053, 19.344], [5.854, -0.03, 23.403], [2.726, 2.841, 18.065], [7.616, 0.003, 21.46], [2.359, 3.848, 21.939], [7.24, 1.222, 17.99], [3.854, 4.622, 17.681], [4.662, 0.983, 15.514], [3.082, -0.222, 15.907], [2.488, 0.598, 17.709], [9.354, 3.846, 21.941], [7.594, 5.256, 21.46], [0.415, 5.079, 19.172], [4.003, 0.306, 19.329], [3.249, 6.068, 15.254], [5.851, 3.85, 21.943], [2.36, 2.412, 23.467], [9.126, 6.314, 19.159], [2.358, 7.662, 23.468], [9.286, 9.083, 19.892], [2.558, 1.592, 19.909], [4.868, 10.066, 17.483], [7.613, 7.981, 21.658], [9.271, 3.865, 19.758], [5.853, 5.218, 23.421], [9.394, 1.055, 19.362], [4.096, 0.001, 21.455], [1.757, 1.068, 15.042], [5.859, 9.092, 21.939], [5.851, 2.41, 23.467], [5.187, 7.593, 16.209], [4.109, 7.977, 21.65], [4.626, 2.001, 18.256], [4.103, 1.261, 23.036], [9.629, 7.983, 18.146], [4.105, 2.724, 21.642], [5.803, 4.128, 19.873], [7.607, 6.51, 23.044], [0.611, 7.981, 21.648], [0.613, 5.258, 21.455], [7.601, 2.73, 21.648], [0.894, 0.491, 19.284], [0.611, 6.514, 23.038], [2.36, 9.098, 21.941], [4.112, 5.254, 21.458], [5.686, 8.197, 17.966], [1.025, 6.901, 18.684], [2.358, 4.356, 19.66], [7.604, 1.264, 23.038], [9.363, 7.66, 23.47], [2.744, 3.247, 16.016], [7.696, 3.967, 17.554], [7.668, 8.804, 17.925], [10.39, 9.916, 14.341], [5.371, 1.89, 14.187], [3.268, 9.433, 12.018], [10.555, 4.611, 17.211], [2.179, 8.195, 18.425], [5.736, 1.302, 17.007], [8.043, 3.738, 12.869], [9.592, 1.5, 16.355], [3.533, 8.814, 14.571], [10.435, 1.033, 14.962], [6.547, 2.468, 15.651], [4.034, 4.608, 15.863], [5.141, 7.509, 12.285], [5.784, 4.928, 15.922], [4.341, 4.287, 12.392], [2.709, 2.454, 14.362], [9.517, 7.147, 16.317], [0.722, 2.443, 18.397]]}, "run_times": ["melt and quench of 2 cells with the learned potential PET-MAD, 64 runs (163 atoms): 2,232 to 5,127 s each on 4 vCPUs (AMD EPYC, Intel Xeon).", "r²SCAN relaxation, 123 runs (163 atoms): 96 to 1,731 s each on 16 vCPUs (AMD EPYC, Intel Xeon).", "HSE06 single point, 3 runs (163 atoms): 412 to 767 s each on 16 vCPUs (AMD EPYC, Intel Xeon)."]}